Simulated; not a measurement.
{"formula": "CaMn2F6", "space_group": "P4_2/mnm", "property": "magnetic ordering temperature, exchange couplings and magnons", "method": {"name": "r²SCAN+U (U = 1.7 eV on Mn) fit to collinear orders' energies, with a classical Monte Carlo", "program": "The DFT code and UppASD 6.0.2", "known_error": "On oxides and fluorides with a U it was mostly too low, and came within a quarter of the measured ordering temperature for 7 of 9 in our first test but only 1 of 11 in a second, where it gave 0.1 to 2 times the measured one, and it was far too high for a ferromagnetic iodide."}, "notes": ["The couplings are from the energies of collinear orders, with the relaxed crystal held. 14 runs were made, in cells of up to 36 atoms. The k-meshes have 24 to 75 points.", "The Curie–Weiss temperature is much rougher than an ordering temperature, and can have the wrong sign where couplings compete.", "A coupling's neighbours are the number of such pairs that an atom of its first site has, on average.", "With the same couplings, quantum spins S would have mean-field and Curie–Weiss temperatures (S + 1)/S times as large as these classical ones.", "With a U the couplings and magnons may still be too strong. Classical spins order too low, which can hide that in the temperature.", "The remaining notes are on the crystal's structure and ground state.", "In our tests on five chlorides and bromides, the gap in r²SCAN with a U was up to 1.5 eV too narrow. We have tested no fluoride, whose gap may be several eV too narrow.", "r²SCAN+U can choose the wrong magnetic order, or give one to a crystal that really has none."], "caution": "Some of these results are doubtful; see the notes after them.", "values": {"neel_temperature_K": 18, "mean_field_temperature_K": 43, "curie_weiss_temperature_K": -42, "model_keeps_the_order": true, "magnon_bandwidth_meV": 4.4, "fastest_magnon_speed_km_per_s": 1.7, "mean_spins_with_what_they_induce_μB": {"Mn": 5.0}, "chief_couplings": [{"pair": "Mn–Mn", "distance_Å": 3.4, "neighbours": 1, "spins": "opposed", "J_meV": 0.17}, {"pair": "Mn–Mn", "distance_Å": 3.91, "neighbours": 4, "spins": "opposed", "J_meV": -2.77}, {"pair": "Mn–Mn", "distance_Å": 6.18, "neighbours": 8, "spins": "parallel", "J_meV": 0.02}]}, "structure": {"cell": {"a": 4.986, "c": 10.163}, "sites": [["Ca", "2a", 0, 0, 0], ["Mn", "4e", 0, 0, 0.3328], ["F", "4f", 0.3154, 0.3154, 0], ["F", "8j", 0.3001, 0.3001, 0.3259]], "relaxed_in": "r²SCAN+U (U = 1.7 eV on Mn)", "starting_structure": "a calculated one from the Alexandria database"}, "ground_state": {"method": "r²SCAN+U", "program": "dft", "energy_above_hull_meV_per_atom": 32, "magnetic_order": "antiferromagnetic"}, "notes_on_the_results": {"notes": ["They are fitted to E = −Σ J e·e over pairs of unit vectors, so a positive J favours parallel spins. There are 7 couplings, out to 6.8 Å, which take in those of longer bonds. Of the couplings, 3 are too small to tell from none, and taken as none. The fit misses the energies by 0.04 meV per spin, where those energies span 11 meV per spin.", "All of one atom's couplings add up to: Mn +11.1 meV. In such a sum each counts as positive where it favours this order. In the model, parallel spins lie 11 meV per spin above this order, with the structure held.", "This order isn't quite stable in the model, but cooling it in UppASD finds nothing that is lower by a thousandth of its energy.", "In one direction its order has next to no stiffness, since its layers or chains are hardly coupled or since couplings cancel, and a lone layer or chain of such spins never quite orders. So the Monte Carlo's figure is only an estimate: the temperature at which the order spreads across the finite sample that was simulated, or across one of its layers. Whether and where the real crystal orders would depend on its anisotropy and on quantum fluctuations, which are left out.", "The magnons are from linear spin-wave theory without anisotropy. The long waves' speed in the slowest direction couldn't be settled."]}, "run_times": {"this_property": ["r²SCAN+U single point, 4 runs (18 atoms, 75 k-points, spin-polarised): 17 to 30 s each on 4 vCPUs (AMD EPYC), summing to 92 s.", "r²SCAN+U single point, 10 runs (36 atoms, spin-polarised): from 9 s to 15 s (both of those: 32 k-points) on 16 vCPUs (AMD EPYC), summing to 2.0 min.", "UppASD, classical Heisenberg Monte Carlo temperature scan with the model's ground state and spin waves (4 spins and 26 couplings per cell, supercells of some thousands of spins): 73 s on 16 vCPUs (AMD EPYC).", "Together these used 58 vCPU-minutes."]}}